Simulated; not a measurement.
{"formula": "SrRhPdSn2", "space_group": "P4/nmm", "property": "Mössbauer parameters", "of": {"nucleus": "119Sn"}, "method": {"name": "r²SCAN", "program": "dft", "known_error": "In our tests its isomer shifts missed 27 measured ones by 0.12 mm/s on average, and its splittings were typically a quarter off, and too large for tin(II)."}, "notes": ["The parameters are for atoms at rest. Velocities are for the γ ray of 23.87 keV. The splitting has the sign of eQVzz, for the excited level's tabulated quadrupole moment Q of −132 mb (Stone, IAEA, INDC(NDS)-0833, 2021). A site's number counts its element's sites in the structure's order.", "The isomer shift is against CaSnO₃ or SnO₂, from the density at the nucleus by a straight line that is fitted to the measured shifts of 27 sites. How well it ranks similar crystals hasn't been tested.", "Spin–orbit coupling is left out, which can move the gradients at and beside Sn. In our tests it moved some heavy elements' by next to nothing, and Bi's in Bi₂Se₃ by over half."], "values": {"sites": {"Sn1": {"isomer_shift_mm_per_s": 1.77, "quadrupole_splitting_mm_per_s": 0.42, "Vzz_1e21_V_per_m2": -5.08, "asymmetry": 0, "Vzz_axis": "along c"}, "Sn2": {"isomer_shift_mm_per_s": 1.81, "quadrupole_splitting_mm_per_s": 0.43, "Vzz_1e21_V_per_m2": -5.21, "asymmetry": 0, "Vzz_axis": "along c (towards a neighbouring Rh)"}}, "mean_isomer_shift_mm_per_s": 1.79}, "structure": {"origin_choice": 2, "cell": {"a": 4.707, "c": 10.286}, "sites": [["Sr", "2c", 0.25, 0.25, 0.2439], ["Rh", "2c", 0.25, 0.25, 0.6236], ["Pd", "2a", 0.75, 0.25, 0], ["Sn", "2b", 0.75, 0.25, 0.5], ["Sn", "2c", 0.25, 0.25, 0.8759]], "relaxed_in": "r²SCAN", "starting_structure": "a calculated one from the Open Quantum Materials Database"}, "ground_state": {"method": "r²SCAN", "program": "dft", "energy_above_hull_meV_per_atom": 3, "magnetic_order": "none"}, "notes_on_the_results": {"notes": ["By Löwdin's projections, Sn1's valence shell holds 1.34 s and 2.64 p electrons, of which the p orbital along the axis of Vzz holds 0.96 electrons, and the two across it 0.84 each on average; Sn2's valence shell holds 1.35 s and 2.77 p electrons, of which the p orbital along the axis of Vzz holds 0.92 electrons, and the two across it 0.92 each on average. These counts move charge from anions to cations, so they compare only between sites with like neighbours, and to about 0.03 electron. In our tests an imbalance of under 0.2 electron followed the gradient poorly. In a few test crystals an s electron was worth about +3.6 mm/s of shift, and a p electron −0.4."]}, "run_times": {"this_property": ["r²SCAN single point with electric field gradients (10 atoms, 1,800 k-points): 19 s on 16 vCPUs (AMD EPYC).", "r²SCAN single point with electric field gradients (10 atoms, 784 k-points): 27 s on 4 vCPUs (AMD EPYC).", "r²SCAN single point (10 atoms, 384 k-points): 27 s on 4 vCPUs (AMD EPYC).", "Together these used 8.7 vCPU-minutes."]}}